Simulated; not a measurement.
{"formula": "Sc6IrO12", "space_group": "R-3", "property": "altermagnetism and spin splitting", "method": {"name": "r²SCAN", "program": "dft", "known_error": "Its classing of a given order agreed with a second analysis for all 137 antiferromagnets in our tests, so it is as sure as the calculated order and structure."}, "notes": ["These values belong to the calculated collinear order, which may well not be the real one, and another order would have others.", "The values leave out spin–orbit coupling.", "The remaining notes are on the crystal's structure and ground state.", "With spin–orbit coupling a gap in r²SCAN is usually too narrow, so it needn't be nearer the real one than the gap without.", "The magnetic orders were compared without spin–orbit coupling, which is strong on Ir, and can change which is lowest.", "r²SCAN can choose the wrong magnetic order, or give one to a crystal that really has none."], "caution": "The crystal's structure or ground state is in some doubt; see the notes after the results.", "structure": {"cell": {"a": 9.237, "c": 8.721}, "sites": [["Sc", "18f", 0.0343, 0.2498, 0.64], ["Ir", "3a", 0, 0, 0], ["O", "18f", 0.0271, 0.188, 0.8815], ["O", "18f", 0.0252, 0.2177, 0.3953]], "relaxed_in": "r²SCAN", "starting_structure": "a calculated one from the Alexandria database"}, "values": {"is_altermagnet": false, "largest_spin_moment_within_a_sphere_μB": 1.18}, "ground_state": {"method": "r²SCAN", "program": "dft", "energy_above_hull_meV_per_atom": 4, "magnetic_order": "antiferromagnetic"}, "notes_on_the_results": {"notes": ["In the calculated order, spins are opposed in 1/3 of the Ir–Ir pairs at 6.07 Å and in 2/3 at 7.89 Å. The real crystal's pattern can be another.", "It isn't an altermagnet, since a translation takes one spin's atoms to the other's, which makes the two spins' bands the same at every k-point. None of the orders that were searched is one.", "The remaining notes are on the crystal's structure and ground state.", "The ground state's band edges weren't searched for again with spin–orbit coupling, so its gap with that may be too wide.", "Without a U, the gap in r²SCAN of a compound with moments on an open d shell can be several times too narrow."]}}